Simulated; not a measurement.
{"formula": "C15H15Hf", "space_group": "P6_3/m", "property": "band gap and magnetic moments under pressure", "method": {"name": "r²SCAN+rVV10, from cells of slightly less and more volume with the shape and atoms relaxed, at 0 K", "program": "dft", "known_error": "In our tests of r²SCAN on nine mostly stiff crystals without moments, the gap's dE/d ln V was on average 1.0 eV from the measured one and its dE/dP 7 meV per GPa, though a soft crystal's error per GPa can be many times that, and those tests say nothing of a magnet's slopes."}, "notes": ["Its molecules, chains or layers are only weakly bound to one another, so the modulus, and any slope per GPa, is rough.", "The slopes leave out spin–orbit coupling, which can change them.", "The remaining notes are on the crystal's structure and ground state.", "Without a U, the gap in r²SCAN+rVV10 of a compound with moments on an open d shell can be several times too narrow.", "r²SCAN+rVV10 can choose the wrong magnetic order, or give one to a crystal that really has none."], "caution": "Some of these results are doubtful; see the notes after them.", "values": {"gap_slope_with_pressure_meV_per_GPa": -52.0, "gap_slope_with_log_volume_eV": 0.79, "least_direct_gap_slope_with_log_volume_eV": 0.75, "log_moment_slope_with_log_volume": null, "hydrostatic_bulk_modulus_GPa": 15.2}, "structure": {"cell": {"a": 7.884, "c": 9.983}, "sites": [["Hf", "2c", "1/3", "2/3", 0.25], ["C", "6h", 0.121, 0.2948, 0.25], ["C", "12i", 0.0218, 0.4369, 0.6797], ["C", "12i", 0.1044, 0.7581, 0.1353], ["H", "6h", 0.2657, 0.036, 0.25], ["H", "12i", 0.0994, 0.5637, 0.6159], ["H", "12i", 0.1314, 0.8077, 0.0326]], "relaxed_in": "r²SCAN+rVV10", "starting_structure": "a measured one from the Crystallography Open Database"}, "ground_state": {"method": "r²SCAN+rVV10", "program": "dft", "energy_above_hull_meV_per_atom": 200, "band_gap_eV": 1.48, "band_gap_with_spin_orbit_eV": 1.47, "magnetic_order": "ferromagnetic", "kind_of_order_is_decided_in_this_method": false}, "notes_on_the_results": {"notes": ["With 2% less and more volume (steps of 0.02 in ln V), and the shape and atoms relaxed, in the same magnetic order, the pressure changes by +0.33 and −0.27 GPa, which is a bulk modulus of 15.2 GPa. Each 1% of volume changes a by 0.29% and c by 0.43%.", "The r²SCAN+rVV10 gap changes by −16 meV when squeezed and by +16 meV when stretched, so dE/d ln V is 0.79 eV and dE/dP is −52.0 meV per GPa.", "The least direct gap changes by −15 meV when squeezed and by +15 meV when stretched, so its dE/d ln V is 0.75 eV and its dE/dP is −49.2 meV per GPa.", "The moments are too weak for a slope, at 0.038 μB per atom. From the squeezed cell to the stretched one, the integral of the spin density's size is 0.038, 0.038 and 0.038 μB per atom.", "A slope of under 1 eV in the volume is within the method's error, so even its sign is unsure.", "The remaining notes are on the crystal's structure and ground state.", "Its volume ends 5% smaller than in the measured structure from which it began. The calculation leaves out thermal and zero-point expansion.", "The magnetic order is undecided, since the lowest states are too close to rank with confidence.", "The gap depends on the order: in r²SCAN+rVV10 and on the same k-points, another state, with opposed spins and no net moment, has a gap that is 0.08 eV wider."]}, "run_times": {"this_property": ["r²SCAN+rVV10 relaxation in a fixed cell, 7 runs (62 atoms, 100 k-points, spin-polarised): from 29 s (2 steps) to 2.0 min (6 steps) on 16 vCPUs (Intel Xeon), summing to 7.5 min.", "r²SCAN+rVV10 single point with band energies, 3 runs (62 atoms, 100 k-points, bands at 35 k-points, spin-polarised): 48 to 76 s each on 16 vCPUs (Intel Xeon), summing to 2.9 min.", "Together these used 2.8 vCPU-hours."]}}